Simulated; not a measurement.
{"formula": "Li3PO4", "space_group": "Pmn2_1", "property": "point defect", "of": {"defect": "interstitial O"}, "method": {"name": "r²SCAN supercell at one k-point, searched from several starting structures in PBEsol, corrected for its size, and set against HSE06's band edges", "program": "VASP 6.6.1, with our DFT code for the band edges and the permittivity, and pydefect 0.10.1 for the correction"}, "notes": ["Charges from +2 to −2 were calculated, in a supercell of 128 atoms whose images lie 11.4 Å apart. There, at one mean-value k-point, away from Γ, VASP relaxed 16 defect structures with PBEsol, and then, with r²SCAN, the best at each charge that the defect held. A relaxation stops, often at its first step in the second functional, once it is predicted to gain under 4 meV more in the first or 8 meV in the second, and that gain is counted. One that runs out of steps may have up to 50 meV left. The size correction (after Kumagai and Oba) uses a static permittivity of 5.0 to 5.7 by axis.", "The remaining notes are on the crystal's structure and ground state.", "The gap in r²SCAN is typically 20 to 30% too narrow, by our tests."], "structure": {"cell": {"a": 6.086, "b": 5.213, "c": 4.83}, "sites": [["Li", "2a", 0, 0.1581, 0], ["Li", "4b", 0.2473, 0.3272, 0.5009], ["P", "2a", 0, 0.8254, 0.509], ["O", "2a", 0, 0.1065, 0.4072], ["O", "2a", 0, 0.8198, 0.8285], ["O", "4b", 0.2082, 0.6865, 0.4026]], "relaxed_in": "r²SCAN", "starting_structure": "a measured one from the Crystallography Open Database"}, "values": {"host_band_gap_eV": 8.01, "stable_charges": [1, 0, -1, -2], "transition_levels": [{"charges": "+1/0", "above_valence_band_eV": 1.35, "below_conduction_band_eV": 6.66}, {"charges": "0/-1", "above_valence_band_eV": 4.08, "below_conduction_band_eV": 3.93}, {"charges": "-1/-2", "above_valence_band_eV": 4.55, "below_conduction_band_eV": 3.46}], "formation_energy_with_fermi_level_at_valence_band_top_eV": {"+2": 2.54, "+1": 2.24, "0": 3.59, "-1": 7.67, "-2": 12.22}, "formation_energy_with_fermi_level_in_mid_gap_eV": 3.59, "growth_for_these_energies": {"favours_the_defect": "most", "chemical_potentials_from_elements_at_0_K_eV": {"O": -1.1}, "in_equilibrium_with": ["O₂ gas at 1000 K and 1 bar"]}, "opposite_growth": {"chemical_potentials_from_elements_at_0_K_eV": {"O": -4.38}, "in_equilibrium_with": ["solid Li₃P from the Materials Project"], "adds_to_formation_energy_eV": 3.28}, "unpaired_electrons": {"+1": 1, "0": 0, "-1": 1, "-2": 0}, "capture_of_a_carrier": {"charge_before": -1, "captures": "hole", "zero_phonon_line_eV": 4.08, "relaxation_energy_eV": 2.89, "mean_phonon_energy_meV": 35, "huang_rhys_factor": 83.4, "classical_barrier_to_nonradiative_capture_eV": 0.12, "emission_peak_if_radiative_eV": 1.19, "emission_width_at_300_K_eV": 0.97}}, "ground_state": {"method": "r²SCAN", "program": "our DFT code", "energy_above_hull_meV_per_atom": 0, "magnetic_order": "none"}, "notes_on_the_results": {"notes": ["Aligned by the mean electrostatic potential, HSE06's valence-band top lies 0.87 eV below r²SCAN's, and its conduction-band bottom 0.32 eV above r²SCAN's, whose gap is 6.82 eV with the supercell's settings. Unless it is said below, a deep level stays put while those edges move, so its depth changes by that edge's shift.", "At a charge of −2, it has 1 P at 1.72 Å and 5 Li at 1.87 to 1.99 Å. At a charge of −1, with one unpaired electron and 90% of the atoms' spin on two O, it has 1 P at 1.79 Å, 1 O at 1.98 Å and 5 Li at 2.02 to 2.10 Å. At a charge of 0, it has 1 O at 1.49 Å. At a charge of +1, with one unpaired electron and 77% of the atoms' spin on two O, it has 1 O at 1.35 Å.", "From its element at 0 K, whatever else that would form, it costs 1.10 eV less.", "At a charge of −1 the defect can capture a hole from the valence-band top, which frees 4.08 eV. The atoms then move, by 4.6 amu^½ Å in mass-weighted distance, and give 2.89 eV to phonons, so the emission peaks at 1.19 eV. Of that relaxation, 0.38 eV is the correction for the cell's size, mostly for the ions' polarisation beyond it. The motion and its forces are only those within the cell. By the forces that set off that motion, the phonons' mean energy is 35 meV, and so the Huang–Rhys factor is 83. That makes the band 0.75 eV wide at half its height in the cold, and 0.97 eV at 300 K. The two states' parabolas cross 0.12 eV up, which is the classical barrier to capture without light. Any error in HSE06's gap passes into these energies. Stiff modes rule the phonons' mean energy, so the Huang–Rhys factor is a lower bound. The hole is taken from its band's edge, though by this method it first traps itself in this crystal, by 0.95 eV, which would lower the zero-phonon line by as much. In our tests in GaN, this method's emission peaks were 0.15 to 0.9 eV too low.", "O₂ is taken as no richer than at 1000 K and 1 bar, and all else is at 0 K. With the Fermi level less than 1.90 eV below the conduction-band bottom its energy is below zero, so it would form until it had pushed the Fermi level back.", "Each charge's spin was chosen at a k-point that splits degenerate levels, and in PBEsol unless another came close there, so a higher one may be the true one. Only its likeliest places were calculated, so a lower one may have been missed. Only the nearest neighbours are listed, so longer bonds may be left out. HSE06 often makes so wide a gap too narrow, by a few tenths of an eV or, in the widest, by over 2 eV, so levels may lie further from one edge or both than is given, and one just inside the true gap may be missed. The edges' error also passes into the formation energies of charged states, and of those with a shallow or localised carrier."], "on_the_method": {"known_error": "This sort of defect wasn't checked systematically, but donors' levels deeper than 0.1 eV were 0.4 eV from measured ones on average, and anion vacancies' 0.6 eV; formation energies were 0.5 eV off for Schottky and Frenkel pairs, nearly all in halides, and a like calculation of neutral oxygen vacancies was 0.8 eV off."}}, "run_times": {"this_property": ["Our DFT code, r²SCAN single point (16 atoms, 72 k-points): 5 s on 4 vCPUs (AMD EPYC 9R45).", "Our DFT code, HSE06 single point with band energies (16 atoms, 36 k-points, bands at 4 k-points): 35 s on 16 vCPUs (AMD EPYC).", "Our DFT code, r²SCAN single point with band energies (16 atoms, 108 k-points, bands at 4 k-points): 9 s on 4 vCPUs (AMD EPYC).", "Our DFT code, r²SCAN DFPT Γ-point phonons, permittivity and Born charges with their ground state (16 atoms, 72 k-points, further k-points of its own for the field's response): 23 s on 16 vCPUs (AMD EPYC).", "pydefect, finite-size charge corrections, 16 runs: 2 to 3 s each on 4 vCPUs (AMD EPYC), summing to 36 s.", "Its runs, timed or not, include those on the perfect crystal, and any on an element, but not those behind its hull of competing phases."]}}